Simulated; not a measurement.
{"formula": "Ba2HgS5", "space_group": "Pnma", "property": "relaxed structure and ground state", "method": {"name": "SCAN", "program": "VASP 6.6.1", "in_general": "The crystal is relaxed with density functional theory in VASP, a plane-wave PAW code, using SCAN, a meta-GGA functional, with spin. DFT starts from a learned potential's guess (PET-MAD or PET-OMat) where that lies near the starting structure, and from the starting structure too where the guess goes far. A few collinear magnetic orders are tried wherever a moment survives, and the relaxation keeps the starting symmetry unless such an order lowers it. All this is at 0 K, for perfectly ordered crystals, without zero-point energy, spin–orbit coupling, a Hubbard U or long-range dispersion forces. VASP gives the energies, forces and stresses, and our own optimiser moves the atoms and the cell, with the stress corrected for the finite cutoff."}, "values": {"volume_Å3_per_atom": 27.95, "density_g_per_cm3": 4.72, "formation_energy_eV_per_atom": -1.36, "band_gap_eV": 1.97, "least_direct_gap_eV": 1.97, "magnetic_order": "none"}, "structure": {"cell": {"a": 12.181, "b": 8.709, "c": 8.431}, "sites": [["Ba", "8d", 0.1891, 0.006, 0.1427], ["Hg", "4c", 0.4915, 0.25, 0.9849], ["S", "4c", 0.176, 0.25, 0.4437], ["S", "4c", 0.3068, 0.25, 0.9091], ["S", "4c", 0.4733, 0.25, 0.4312], ["S", "8d", 0.0675, 0.5523, 0.8062]], "relaxed_in": "SCAN", "starting_structure": "a measured one from the Crystallography Open Database", "before_relaxation": {"space_group": "Pnma", "cell": {"a": 12.19, "b": 8.677, "c": 8.371}, "sites": [["Ba", "8d", 0.1895, 0.0067, 0.1435], ["Hg", "4c", 0.491, 0.25, 0.9878], ["S", "4c", 0.177, 0.25, 0.4436], ["S", "4c", 0.3062, 0.25, 0.9091], ["S", "4c", 0.4736, 0.25, 0.4327], ["S", "8d", 0.0674, 0.5513, 0.8046]]}}, "measured": ["Measured at an unlisted temperature: a = 12.190 Å, b = 8.677 Å and c = 8.371 Å (Islam et al., Inorganic Chemistry, 2014; COD 4338118). The relaxed volume is 1.0% larger. In the measured cell, the relaxed fractional coordinates put every atom within 0.03 Å of its measured place."], "notes_on_the_results": {"notes": ["Relaxed Ba₂HgS₅: space group Pnma, 32 atoms in the primitive cell, 27.95 Å³ per atom, 4.72 g/cm³", "Neighbours: Ba has 9 S at 3.17 to 3.47 Å. Hg has 2 S at 2.33 and 2.34 Å (179° apart) [2 more S at 3.29 Å]. S1 has 1 Hg at 2.33 Å and 4 Ba (2 at 3.24 and 2 at 3.31 Å). S2 has 1 Hg at 2.34 Å and 4 Ba (2 at 3.17 and 2 at 3.23 Å). S3 has 2 S at 2.08 Å (112° apart) and 4 Ba (2 at 3.44 and 2 at 3.47 Å). S4 has 1 S at 2.08 Å and 3 Ba (1 at 3.18, 1 at 3.24 and 1 at 3.29 Å).", "Formation energy: −1.360 eV per atom, from bcc Ba (space group Im-3m), simple cubic Hg (space group Pm-3m; SCAN puts this form 1 meV per atom lower than α-Hg) and orthorhombic S₈ (space group Fddd).", "Magnetism: no moments survive from a start with parallel spins.", "Band gap (SCAN): 1.97 eV, direct, at a point near k = (0, 0, 0.42). Here k is in the reciprocal axes of the conventional cell."]}, "run_times": {"this_calculation": ["The learned potential PET-MAD, first guess at the structure, which DFT may not use (32 atoms): 11 s on 4 vCPUs (AMD EPYC).", "VASP, SCAN single point, 2 runs (32 atoms): 9.0 min (8 k-points, spin-polarised, light settings) and 9.0 min (24 k-points) on 16 vCPUs.", "The learned potential PET-OMat, finite-difference Hessian to precondition DFT's relaxation (32 atoms): 12 s on 4 vCPUs (AMD EPYC).", "VASP, SCAN relaxation (32 atoms, 8 k-points, 5 steps): 21 min on 16 vCPUs (AMD EPYC).", "VASP, SCAN single point with band energies (32 atoms, 18 k-points, bands at 59 k-points): 50 min on 16 vCPUs (AMD EPYC).", "Together these used 24 vCPU-hours."]}}